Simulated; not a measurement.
{"title": "Dissociative adsorption, on bare Ru(0001): Ti(NMe₂)₄ dissociates at its bond to NMe₂", "sort": "dissociative adsorption", "process": "Steps of this sort occur in chemical vapour and atomic layer deposition. These molecules and this surface are one of many combinations that were calculated for comparison, and need not be a working process.", "equation": "Ti(NMe₂)₄ → Ti(NMe₂)₃* + NMe₂*", "notation": "A star marks what is bound to the surface. NMe₂ is dimethylamido.", "surface": "bare Ru(0001)", "molecules": ["Ti(NMe₂)₄, tetrakis(dimethylamido)titanium (TDMAT)"], "series": [{"series": "on several surfaces: Ti(NMe₂)₄ dissociates at its bond to NMe₂", "what_changes": "the surface", "here": "bare Ru(0001)"}, {"series": "on bare Ru(0001): M(NMe₂)₄ dissociates at its bond to NMe₂", "what_changes": "the central atom M", "here": "Ti"}, {"series": "on bare Ru(0001): TiL₄ dissociates at its bond to L", "what_changes": "the ligand L", "here": "NMe₂"}, {"series": "on bare Ru(0001): Ti(NMe₂)₄ loses one NMe₂ after another, the first as it arrives from the gas", "what_changes": "the number of ligands already lost", "here": 0}], "method": {"slab": "The slab was cut from the bulk crystal, with 4 atomic layers. The lowest 2 are held at the bulk's places. The cell has r²SCAN+rVV10's own lattice constants. For this record DFT relaxed all but the 32 held atoms of the slab's 64 (Ru₆₄), in a periodic cell of 10.79 by 10.79 Å at 120° (1.01 nm²) that is 25 Å high.", "dft": "Plane-wave PAW DFT in our DFT code, with a cutoff of 510 eV (around which the plane waves fade out), a 3×3 mesh of k-points shifted from Γ by 0.5 and 0.5 of a step, Gaussian smearing of 0.2 eV and a dipole correction. Each gas is one molecule in a box, at the same cutoff. Structures were converged on r²SCAN+rVV10's own forces, to 0.03 eV/Å unless a doubt says otherwise, by our optimiser, in which a learned potential only chooses the next point. Each energy is then a single point with a search for lower electronic states, magnetic ones included. The values in rev-vdW-DF2 and RPBE are such single points on r²SCAN+rVV10's structures, and not those methods' own minima or saddles. RPBE has no dispersion term, so can put a state that dispersion binds, as it does a large adsorbed molecule, far too high.", "search": "Paths were searched with the potential PET-MAD (PET-MAD-S 1.6, learned from r²SCAN without spin), with D3(BJ) added. From 8 choices of reacting atoms it relaxed 224 poses with the bonds half made, tried to climb from 35 of them to saddles, and drove the bonds from 20 other starts, and found 22 paths, repeats included. The choices were of these sorts: over one Ru atom; with the molecule's Ti brought to a Ru atom bonded to nine Ru, and its N to a Ru atom bonded to nine Ru; with only the ligand brought to a Ru atom bonded to nine Ru. A second learned potential made 187 further searches for saddles and relaxed 200 poses of the adsorbed gas. 9 of the lowest paths were then tried in DFT. The record gives one that runs downhill from the gas if there is one, and otherwise the lowest, preferring those without side reactions. Each saddle has a negative curvature in DFT, and was followed down on both sides. A lower path, or another reaction altogether, may exist. Any barrier between the gas and the path's start wasn't searched for in DFT.", "zero_point_terms": "They are harmonic, from the vibrations of 14 atoms at and around the reacting bonds, with all the others held. Each is for r²SCAN+rVV10's own states, and needn't suit a method whose value is between others. None is given for a value whose free molecule isn't wholly among those atoms.", "warnings": "The optimiser's points go through the program's interface for dynamics, which can warn of a trajectory's energy whenever the search jumps to an unrelated structure. A real change of electronic state at a given structure shows against its single point, and is then listed as a doubt."}, "known_errors": ["This sort of step missed our check against measurements. Against 10 barriers from the gas to the dissociation of H₂, CH₄ and NH₃ on elemental metals, derived from experiments, r²SCAN+rVV10 was off by 0.34 eV on average (55% of their mean size), and too low in 9. Of 24 differences over 0.3 eV between those cases, r²SCAN+rVV10 had the right sign in 24, and was off by 0.26 eV (35%) on average. Most of the references are for a rigid face, where ours relaxes. That of H₂ on Ru is on the way in from the gas, where ours is a later saddle. No precursor was checked.", "In 97 random steps of this kind, searched with one potential, a second search with twice the tries found a path more than 0.1 eV lower, or one with no barrier, in 16, where barriers averaged 0.9 eV. Three slower ones hadn't ended, and neither search can find a mechanism that wasn't among its routes.", "On our structures, mostly of non-metals, VASP's single points repeated 133 of r²SCAN+rVV10's barriers to 0.008 eV on average (1% of their mean size), and 159 reaction energies to 0.012 eV (1%). A finer k-mesh moved such values by under 0.01 eV on average (under 1%), and by 0.17 eV at most.", "Energies are electronic ones, extrapolated to no smearing, with no zero-point, thermal or entropy terms and no spin–orbit coupling. They hold for this slab and coverage, and the slab's size wasn't varied for this case."], "reacting_bonds": {"site_and_mechanism": "over one Ru atom", "bonds_to_break": ["Ti65–N76"], "pairs_that_the_search_drew_together": ["Ti65–Ru55", "N76–Ru55"]}, "outcome": "One saddle was found on the path.", "values": [{"quantity": "barrier", "definition": "The energy of the saddle less that of the path's start.", "eV": {"r²SCAN+rVV10": 0.77, "rev-vdW-DF2": 0.76, "RPBE": 0.8}, "agreement": "The slab's 2 methods with dispersion span 0.01 eV, or 1% of r²SCAN+rVV10's value.", "zero_point_term_to_add_eV": {"r²SCAN+rVV10": -0.03}}, {"quantity": "saddle's energy from the gas", "definition": "The energy of the saddle less that of the reactants apart. It's negative where the saddle lies below the gas's level.", "eV": {"r²SCAN+rVV10": -2.97, "rev-vdW-DF2": -2.26, "RPBE": 1.35}, "agreement": "The slab's 2 methods with dispersion agree on the sign, and span 0.71 eV, or 24% of r²SCAN+rVV10's value. RPBE, without dispersion, has the opposite sign to r²SCAN+rVV10."}, {"quantity": "reverse barrier", "definition": "The energy of the saddle less that of the path's end.", "eV": {"r²SCAN+rVV10": 0.17, "rev-vdW-DF2": 0.16, "RPBE": 0.21}, "agreement": "The slab's 2 methods with dispersion span 0.01 eV, or 6% of r²SCAN+rVV10's value.", "zero_point_term_to_add_eV": {"r²SCAN+rVV10": -0.03}}, {"quantity": "largest rise", "definition": "Each method's own largest rise from one state to a later one, between the reactants and the products, among the states that it calculated. In r²SCAN+rVV10 it's from the path's start to the saddle.", "eV": {"r²SCAN+rVV10": 0.77, "rev-vdW-DF2": 0.76, "RPBE": 1.35}, "agreement": "The slab's 2 methods with dispersion span 0.01 eV, or 1% of r²SCAN+rVV10's value.", "zero_point_term_to_add_eV": {"r²SCAN+rVV10": -0.03}}, {"quantity": "adsorption energy", "definition": "The energy of the path's start less that of the reactants apart. It's negative where the gas binds, before it reacts. Only places near the reacting sites were searched.", "eV": {"r²SCAN+rVV10": -3.74, "rev-vdW-DF2": -3.02, "RPBE": 0.55}, "agreement": "The slab's 2 methods with dispersion agree on the sign, and span 0.72 eV, or 19% of r²SCAN+rVV10's value. RPBE, without dispersion, has the opposite sign to r²SCAN+rVV10."}, {"quantity": "reaction energy", "definition": "The energy of the path's end less that of the reactants apart. It's negative where the step releases energy. The product is the minimum in which this path ends, and may not be the lowest.", "eV": {"r²SCAN+rVV10": -3.13, "rev-vdW-DF2": -2.42, "RPBE": 1.15}, "agreement": "The slab's 2 methods with dispersion agree on the sign, and span 0.71 eV, or 23% of r²SCAN+rVV10's value. RPBE, without dispersion, has the opposite sign to r²SCAN+rVV10."}, {"quantity": "reaction energy to the lowest product found", "definition": "The same equation's energy, to the lowest product of a separate search over sites and conformers, which a learned potential proposed and DFT relaxed. No path to that product was calculated. This case's series take this value. Its route or site, before it relaxed: with only the ligand brought to a Ru atom bonded to nine Ru. In it Ti65 is bonded to N76, N85, N94, Ru60, Ru57 and Ru56; N67 is bonded to C66, C68, Ru54 and Ru55.", "eV": {"r²SCAN+rVV10": -4.08, "rev-vdW-DF2": -3.38, "RPBE": 0.21}, "agreement": "The slab's 2 methods with dispersion agree on the sign, and span 0.70 eV, or 17% of r²SCAN+rVV10's value. RPBE, without dispersion, has the opposite sign to r²SCAN+rVV10."}], "rate_constants": {"about": "log₁₀ of rates in s⁻¹ over one saddle at one site, by harmonic transition-state theory. Each takes its method's energies, and r²SCAN+rVV10's quantum vibrations of the atoms that the zero-point terms cover, with those under 50 cm⁻¹ raised to that. The spread is that of the methods with dispersion. It isn't the whole error, since tunnelling, other paths, anharmonic motion and the other atoms' entropy are left out. None is given where a barrier is too low for the theory, or from a molecule that the method binds by under 3kT. They haven't been checked against measurements, and aren't rates of growth or etching.", "tables": [{"of": "From the path's start over the saddle. The molecule can desorb instead, so this doesn't rank gases by how readily they react.", "rates": [{"celsius": 100, "log10_per_second": {"r²SCAN+rVV10": 2.9, "rev-vdW-DF2": 3.1, "RPBE": null}, "spread_in_decades": 0.2}, {"celsius": 200, "log10_per_second": {"r²SCAN+rVV10": 5.1, "rev-vdW-DF2": 5.2, "RPBE": null}, "spread_in_decades": 0.1}, {"celsius": 300, "log10_per_second": {"r²SCAN+rVV10": 6.6, "rev-vdW-DF2": 6.7, "RPBE": null}, "spread_in_decades": 0.1}, {"celsius": 400, "log10_per_second": {"r²SCAN+rVV10": 7.6, "rev-vdW-DF2": 7.6, "RPBE": null}, "spread_in_decades": 0.0}]}, {"of": "Backwards from the path's end over the saddle.", "rates": [{"celsius": 100, "log10_per_second": {"r²SCAN+rVV10": 10.8, "rev-vdW-DF2": 10.8, "RPBE": 10.2}, "spread_in_decades": 0.0}, {"celsius": 200, "log10_per_second": {"r²SCAN+rVV10": 11.2, "rev-vdW-DF2": 11.2, "RPBE": 10.8}, "spread_in_decades": 0.0}, {"celsius": 300, "log10_per_second": {"r²SCAN+rVV10": 11.5, "rev-vdW-DF2": 11.5, "RPBE": 11.1}, "spread_in_decades": 0.0}, {"celsius": 400, "log10_per_second": {"r²SCAN+rVV10": 11.7, "rev-vdW-DF2": 11.7, "RPBE": 11.4}, "spread_in_decades": 0.0}]}]}, "states": {"about": "All of these are r²SCAN+rVV10's, unless a key names another method. An atom's number is its place in the cell, and a bonded neighbour is any atom within about 1.3 times the sum of the covalent radii, which at a saddle can be a mere contact. Energies count from the surface before the step, with any arriving gas far away. An imaginary wavenumber is from DFT's curvature along a direction that the optimiser's model gave, so its size is a lower limit. Where a molecule has no bound empty level, its LUMO is a state of its box. A d band's centre is taken from 10 eV below the Fermi level to 5 eV above. The dipole is the whole cell's, and is positive where its positive end is on top.", "in_order": [{"state": "the surface before the step", "is": "a minimum", "bonded_neighbours_Å": {"Ru55": "9 Ru at 2.57 to 2.70"}, "bader_charges_e": {"Ru55": -0.06}, "work_function_eV": 5.15, "d_band_centres_from_the_fermi_level_eV": {"Ru55": -1.65}, "dipole_e_Å": 0.02}, {"state": "the arriving gas", "is": "a molecule of TiC₈H₂₄N₄", "lengths_Å": {"Ti65–N76": 1.91}, "bonded_neighbours_Å": {"Ti65": "N76 1.91, N94 1.91, N85 1.91, N67 1.91", "N76": "C75 1.44, C77 1.45, Ti65 1.91"}, "bader_charges_e": {"Ti65": 2.07, "N76": -1.22}, "homo_lumo_gap_eV": {"r²SCAN+rVV10": 3.47}}, {"state": "the path's start", "is": "a minimum", "energy_eV": -3.74, "lengths_Å": {"Ti65–N76": 2.07, "Ti65–Ru55": 2.76, "N76–Ru55": 2.17}, "bonded_neighbours_Å": {"Ru55": "N76 2.17, 9 Ru at 2.65 to 2.83, Ti65 2.76", "Ti65": "N94 1.98, N67 2.05, N85 2.05, N76 2.07, Ru55 2.76, Ru54 2.83, Ru50 2.83", "N76": "C75 1.46, C77 1.46, Ti65 2.07, Ru55 2.17"}, "bader_charges_e": {"Ru55": 0.0, "Ti65": 1.92, "N76": -1.14, "sum over the atoms from the gas": -0.11}, "work_function_eV": 3.21, "dipole_e_Å": 1.08, "other_bonds_since_the_reactants": "Ru50–Ti65, Ru50–N85, Ru54–Ti65 and Ru54–N67 formed"}, {"state": "the saddle", "is": "a saddle", "energy_eV": -2.97, "lengths_Å": {"Ti65–N76": 2.51, "Ti65–Ru55": 2.53, "N76–Ru55": 2.18}, "imaginary_wavenumber_per_cm": 210, "bonded_neighbours_Å": {"Ru55": "N76 2.18, Ti65 2.53, 9 Ru at 2.58 to 2.82", "Ti65": "N94 2.00, N85 2.05, N67 2.05, N76 2.51, Ru55 2.53, Ru54 2.79, Ru50 2.85", "N76": "C77 1.47, C75 1.48, Ru55 2.18, Ru60 2.38, Ti65 2.51"}, "bader_charges_e": {"Ru55": -0.09, "Ti65": 1.85, "N76": -1.12, "sum over the atoms from the gas": -0.19}, "work_function_eV": 3.21, "dipole_e_Å": 1.08, "other_bonds_since_the_reactants": "Ru50–Ti65, Ru50–N85, Ru54–Ti65, Ru54–N67, Ru56–H82 and Ru60–N76 formed"}, {"state": "the path's end", "is": "a minimum", "energy_eV": -3.13, "lengths_Å": {"Ti65–N76": 3.14, "Ti65–Ru55": 2.55, "N76–Ru55": 2.17}, "bonded_neighbours_Å": {"Ru55": "N76 2.17, Ti65 2.55, 9 Ru at 2.61 to 2.85", "Ti65": "N94 1.99, N85 2.03, N67 2.04, Ru55 2.55, Ru50 2.73, Ru54 2.76", "N76": "C77 1.46, C75 1.47, Ru60 2.10, Ru55 2.17"}, "bader_charges_e": {"Ru55": -0.13, "Ti65": 1.81, "N76": -1.05, "sum over the atoms from the gas": -0.16}, "work_function_eV": 3.13, "dipole_e_Å": 1.12, "other_bonds_since_the_reactants": "Ru50–Ti65, Ru50–N85, Ru54–Ti65, Ru54–N67, Ru56–H82 and Ru60–N76 formed"}]}, "structures": {"about": "Positions in Å of the reacting groups and the atoms that hold them, with the vacuum along +z. The slab is periodic in its plane, so two bonded atoms may be printed a cell apart. The minima and saddles are r²SCAN+rVV10's.", "the path's start": "Ru50 -0.08 3.08 12.44; Ru54 2.77 3.08 12.44; Ru55 1.34 5.53 12.48; Ru56 -0.02 7.80 12.29; Ru60 2.71 7.80 12.29; Ti65 1.34 3.94 14.73; C66 3.20 1.49 15.01; N67 3.09 2.88 14.58; C68 4.24 3.57 15.15; H69 4.08 1.00 14.51; H70 3.40 1.42 16.08; H71 2.32 0.89 14.76; H72 4.22 3.50 16.25; H73 4.28 4.62 14.86; H74 5.18 3.11 14.79; C75 2.52 6.78 14.99; N76 1.35 6.00 14.60; C77 0.18 6.78 15.00; H78 2.50 7.04 16.06; H79 3.45 6.28 14.76; H80 2.52 7.77 14.46; H81 0.21 7.02 16.08; H82 -0.75 6.28 14.77; H83 0.17 7.77 14.49; C84 -0.52 1.49 15.01; N85 -0.40 2.88 14.58; C86 -1.56 3.58 15.15; H87 0.36 0.90 14.76; H88 -1.40 1.01 14.51; H89 -0.73 1.42 16.08; H90 -1.59 4.62 14.85; H91 -2.50 3.12 14.78; H92 -1.54 3.51 16.24; C93 1.36 5.04 17.70; N94 1.35 3.99 16.71; C95 1.34 2.72 17.42; H96 1.37 6.02 17.25; H97 0.49 4.98 18.37; H98 2.25 4.96 18.35; H99 1.33 1.87 16.74; H100 2.22 2.61 18.07; H101 0.46 2.63 18.07", "the saddle": "Ru50 -0.07 3.11 12.44; Ru54 2.77 3.08 12.43; Ru55 1.39 5.51 12.47; Ru56 -0.03 7.80 12.27; Ru60 2.64 7.76 12.33; Ti65 1.43 4.17 14.62; C66 2.99 1.50 15.02; N67 3.03 2.89 14.57; C68 4.26 3.45 15.14; H69 3.83 0.93 14.58; H70 3.11 1.43 16.11; H71 2.06 1.00 14.72; H72 4.24 3.39 16.24; H73 4.41 4.48 14.84; H74 5.14 2.88 14.78; C75 3.15 6.71 15.06; N76 1.90 6.61 14.28; C77 0.82 7.35 14.95; H78 3.18 6.05 15.93; H79 4.01 6.46 14.42; H80 3.31 7.74 15.38; H81 0.27 6.75 15.69; H82 0.01 7.69 14.26; H83 1.20 8.26 15.43; C84 -0.66 1.87 15.17; N85 -0.37 3.18 14.58; C86 -1.40 4.10 15.07; H87 0.13 1.15 14.97; H88 -1.59 1.46 14.71; H89 -0.84 1.95 16.25; H90 -1.25 5.12 14.66; H91 -2.40 3.77 14.77; H92 -1.36 4.17 16.17; C93 1.47 5.57 17.58; N94 1.43 4.51 16.59; C95 1.34 3.26 17.32; H96 1.61 6.56 17.15; H97 0.54 5.59 18.17; H98 2.29 5.40 18.30; H99 1.29 2.40 16.67; H100 2.21 3.12 17.99; H101 0.44 3.24 17.97", "the path's end": "Ru50 -0.09 3.08 12.44; Ru54 2.77 3.07 12.43; Ru55 1.39 5.51 12.63; Ru56 -0.03 7.79 12.27; Ru60 2.64 7.78 12.32; Ti65 1.32 3.92 14.63; C66 3.06 1.42 15.01; N67 3.04 2.81 14.58; C68 4.23 3.44 15.16; H69 3.92 0.88 14.55; H70 3.21 1.34 16.10; H71 2.15 0.88 14.73; H72 4.20 3.36 16.26; H73 4.32 4.48 14.88; H74 5.14 2.92 14.81; C75 3.14 6.76 15.06; N76 2.01 6.94 14.14; C77 0.92 7.59 14.87; H78 2.94 6.01 15.83; H79 4.03 6.46 14.50; H80 3.37 7.72 15.55; H81 0.41 6.89 15.55; H82 0.09 7.99 14.23; H83 1.28 8.46 15.42; C84 -0.71 1.59 15.05; N85 -0.46 2.94 14.57; C86 -1.51 3.80 15.12; H87 0.13 0.92 14.84; H88 -1.61 1.16 14.55; H89 -0.92 1.58 16.13; H90 -1.37 4.85 14.82; H91 -2.51 3.50 14.74; H92 -1.53 3.75 16.21; C93 1.23 5.43 17.55; N94 1.29 4.39 16.56; C95 1.23 3.12 17.27; H96 1.36 6.42 17.13; H97 0.27 5.42 18.09; H98 2.02 5.30 18.31; H99 1.24 2.26 16.59; H100 2.08 3.00 17.96; H101 0.31 3.04 17.87"}, "run_times": ["search for the step's paths with the learned potential PET-MAD and D3(BJ) (101 atoms): 5,887 s on 16 vCPUs (AMD EPYC).", "first guesses at the step's saddles with the learned potential PET-MAD and D3(BJ) (101 atoms): 685 s on 16 vCPUs (AMD EPYC).", "searches for saddles and their ends with a learned potential, and not DFT, 3 runs (101 atoms): 9 to 169 s each on one shared H100.", "turning groups about their bonds, with no energies: 4 s on 4 vCPUs (AMD EPYC).", "relaxations with a learned potential, and not DFT, 2 runs (101 atoms): 23 to 67 s each on one shared H100.", "checks of the proposed structures with the learned potential PET-MAD and D3(BJ), 2 runs (101 atoms): 23 to 132 s each on 8 vCPUs (AMD EPYC).", "r²SCAN+rVV10 relaxation in our DFT code, with the learned potential PET-MAD choosing the steps, 7 runs (64 to 101 atoms): 105 to 519 s each on 16 vCPUs (AMD EPYC).", "r²SCAN+rVV10 single point in our DFT code, with a search for lower electronic states, 10 runs (64 to 101 atoms): 568 to 1,208 s each on 16 vCPUs (AMD EPYC, Intel Xeon).", "r²SCAN+rVV10 relaxation of a molecule in our DFT code, with the learned potential PET-MAD choosing the steps (37 atoms): 38 s on 16 vCPUs (AMD EPYC).", "r²SCAN+rVV10 single point of a molecule in our DFT code, with a search for lower electronic states (37 atoms): 40 s on 16 vCPUs (AMD EPYC).", "r²SCAN+rVV10 search for saddles and their ends in our DFT code, with the learned potential PET-MAD choosing the steps (101 atoms): 7,004 s on 16 vCPUs (AMD EPYC).", "search for the lowest product with the learned potential PET-MAD and D3(BJ) (101 atoms): 698 s on 16 vCPUs (AMD EPYC).", "rev-vdW-DF2 single point in our DFT code, with a search for lower electronic states, 2 runs (64 to 101 atoms): 333 to 407 s each on 16 vCPUs (AMD EPYC).", "RPBE single point in our DFT code, with a search for lower electronic states, 2 runs (64 to 101 atoms): 264 to 452 s each on 16 vCPUs (AMD EPYC).", "rev-vdW-DF2 single point of a molecule in our DFT code, with a search for lower electronic states (37 atoms): 34 s on 16 vCPUs (AMD EPYC).", "RPBE single point of a molecule in our DFT code, with a search for lower electronic states (37 atoms): 15 s on 16 vCPUs (AMD EPYC).", "rev-vdW-DF2 single points on 3 structures in our DFT code, with a search for lower electronic states (101 atoms): 1,683 s on 16 vCPUs (AMD EPYC).", "RPBE single points on 3 structures in our DFT code, with a search for lower electronic states (101 atoms): 1,328 s on 16 vCPUs (AMD EPYC).", "r²SCAN+rVV10 force constants by finite differences in our DFT code, 5 runs (37 to 101 atoms): 195 to 4,390 s each on 16 vCPUs (AMD EPYC)."]}